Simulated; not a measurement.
{"material": "amorphous Al₇₄Si₁₈Y₈ oxide", "family": "amorphous high-κ oxides", "design": {"base": "Al", "second": "Si", "second_percent": 18, "third": "Y", "third_percent": 8, "fourth": null, "fourth_percent": 0, "nitrogen": 0}, "nominal_atomic_percent": {"Al": 28.57, "O": 61.39, "Si": 6.95, "Y": 3.09}, "method": "One cell of this glass, which learned potentials quenched from the melt and DFT then relaxed. One cell's values scatter about the glass's. Springs kept the hot anions from pairing. So fast a quench leaves more disorder than a real glass has, and the composition may really crystallise or unmix. VASP then calculated the cells in r²SCAN+rVV10 at one k-point, without spin. A cell counts as relaxed if no force is over 0.15 eV/Å. A learned potential proposes how the ions follow a strain or a field, and directions in which it slides are pinned. That can leave one cell's modulus a fifth too high. The moduli are Voigt's averages, an upper bound. Neighbours are counted within 1.32 times the cation's usual distance to its three nearest anions, and their means are over the cations. The mean bond length averages each kind of bond's median. The formation energy is from the elements' crystals and molecules, whose runs had their own cutoff and k-meshes, with no correction. The electrons' responses are plain r²SCAN's. The spectrum is of independent electrons on a finer mesh, with the empty bands raised by HSE06's shift. Tauc's line is fitted where α is 30,000 to 200,000 per cm, and no gap is given where it ends well below the cells' lowest transitions. The index is at 633 nm, from ε∞ in a finite field, with that spectrum's dispersion.", "check_against_measurements": {"summary": "Against measurements on dense films and bulk glasses of oxides and oxynitrides, this method's mean error, and its root-mean-square error in a change, were: density 1% low and 5% (45 cases); Young's modulus 18% low and 21% (29 cases); index 1% high and 3% (34 cases); dielectric constant κ 3% low and 37% (76 cases); Tauc gap 13% low and 23% (31 cases, and 1 with no value). Over amorphous materials of all sorts, they were 1% high and 2% for 50 bond lengths, and 1% high and 13% for 53 coordination numbers. No formation energy or thermal conductivity was compared.", "properties": {"density": {"bar": "met", "least_change_taken_as_resolved": "12%"}, "Young's modulus": {"bar": "missed, with an error in a change of 21% (23% among films), against a bar of 11% and 64% for predicting no change", "least_change_taken_as_resolved": "26%"}, "refractive index": {"bar": "missed, with an error in a change of 4.1% among films, against a bar of 3.5% and 19% for predicting no change", "least_change_taken_as_resolved": "7%"}, "dielectric constant κ": {"bar": "missed, with an error in a change of 37% (45% among films), against a bar of 15% and 90% for predicting no change", "least_change_taken_as_resolved": "57%"}, "Tauc gap": {"bar": "missed, with an error in a change of 23%, against a bar of 9% and 39% for predicting no change", "least_change_taken_as_resolved": "26%"}, "mean bond length": {"bar": "missed, with an error in a change of 2.7% among films, against a bar of 2% and 22% for predicting no change", "least_change_taken_as_resolved": "4%"}, "mean coordination number": {"bar": "missed, with an error in a change of 13% (15% among films), against a bar of 10% and 69% for predicting no change", "least_change_taken_as_resolved": "17%"}}}, "atoms_in_the_cell": {"Al": 29, "O": 62, "Si": 7, "Y": 3}, "density_g_per_cm3": 3.067, "youngs_modulus_gpa": 111.049, "mean_coordination": 4.436, "mean_bond_length_angstrom": 1.823, "formation_energy_ev_per_atom": -3.195, "static_dielectric_constant": 8.077, "refractive_index": 1.646, "tauc_gap_ev": 5.923, "bulk_modulus_gpa": 96.908, "shear_modulus_gpa": 42.417, "electronic_dielectric_constant": 2.67, "hse06_gap_between_levels_at_gamma_ev": 5.184, "failures": [], "structure_from_the_learned_potential": {"cubic_cell_side_angstrom": 10.67, "positions_angstrom": {"Al": [[2.442, 9.552, 6.724], [0.635, 2.878, 9.286], [1.938, 4.454, 0.924], [0.147, 6.225, 5.044], [3.846, 6.86, 7.618], [8.017, 5.383, 5.301], [1.561, 0.038, 8.906], [3.215, 1.523, 0.032], [0.794, 0.138, 1.331], [7.241, 7.474, 3.582], [5.877, 5.584, 2.823], [0.781, 5.756, 8.924], [5.864, 4.599, 7.25], [4.812, 9.983, 8.643], [2.957, 1.85, 5.219], [3.549, 9.371, 1.452], [9.045, 2.476, 5.058], [8.393, 3.021, 10.381], [4.448, 3.781, 1.936], [5.446, 5.418, 10.033], [9.796, 10.498, 6.918], [6.399, 9.915, 2.837], [4.992, 0.196, 5.564], [6.615, 8.087, 8.777], [5.985, 3.037, 4.725], [8.939, 4.561, 7.624], [8.496, 6.296, 10.013], [6.196, 0.218, 0.22], [9.392, 0.391, 10.106]], "O": [[7.87, 8.829, 2.629], [7.018, 0.619, 1.928], [7.512, 2.123, 4.11], [4.713, 0.842, 10.065], [5.031, 8.216, 8.015], [0.495, 10.406, 10.221], [2.047, 2.26, 3.834], [4.617, 5.715, 6.502], [2.642, 0.184, 1.064], [6.267, 3.063, 6.455], [6.667, 4.666, 4.292], [1.439, 7.167, 9.672], [8.998, 10.669, 8.458], [1.369, 5.0, 5.343], [9.438, 5.711, 4.138], [9.388, 9.211, 5.856], [9.952, 2.129, 10.076], [0.653, 1.834, 1.605], [2.59, 2.951, 6.512], [5.528, 0.203, 7.24], [3.211, 3.126, 0.893], [0.354, 3.68, 7.68], [3.159, 0.061, 5.631], [10.457, 7.894, 2.153], [2.006, 1.734, 9.364], [1.056, 4.378, 10.103], [8.232, 3.328, 8.624], [3.952, 6.277, 9.41], [5.444, 4.976, 1.087], [2.718, 5.982, 1.01], [5.237, 9.792, 1.552], [7.436, 5.443, 7.04], [1.142, 7.487, 4.324], [9.689, 5.785, 8.768], [6.754, 6.585, 9.707], [7.525, 6.175, 2.431], [5.47, 7.198, 3.536], [5.538, 4.153, 8.897], [4.688, 1.832, 4.857], [3.505, 8.422, 0.033], [0.908, 4.247, 2.313], [2.701, 8.36, 2.657], [9.005, 3.973, 5.926], [7.538, 1.309, 10.199], [10.07, 2.787, 3.713], [9.385, 10.227, 1.076], [9.057, 1.265, 6.255], [5.665, 2.716, 2.593], [8.807, 7.766, 0.219], [0.785, 10.045, 2.938], [0.878, 10.34, 7.272], [9.926, 6.722, 6.456], [8.033, 8.078, 7.817], [2.097, 5.482, 7.725], [2.926, 7.895, 6.417], [7.712, 7.263, 5.236], [5.905, 9.942, 4.448], [8.183, 2.911, 1.598], [4.208, 4.833, 3.318], [8.63, 4.774, 0.171], [3.054, 9.974, 8.372], [6.328, 9.612, 9.647]], "Si": [[7.167, 2.104, 2.5], [1.089, 8.48, 3.036], [9.153, 8.668, 1.48], [2.852, 7.006, 10.429], [8.75, 7.859, 6.414], [0.812, 2.693, 2.94], [1.664, 4.23, 6.75]], "Y": [[3.493, 6.639, 4.509], [7.306, 1.509, 7.845], [9.266, 4.773, 2.251]]}}, "structure_relaxed_by_dft": {"cubic_cell_side_angstrom": 10.66, "positions_angstrom": {"Al": [[2.428, 9.54, 6.714], [0.635, 2.879, 9.272], [1.931, 4.462, 0.92], [0.154, 6.214, 5.039], [3.827, 6.843, 7.611], [8.009, 5.369, 5.292], [1.556, 0.034, 8.899], [3.213, 1.533, 0.024], [0.791, 0.144, 1.334], [7.227, 7.464, 3.581], [5.869, 5.573, 2.813], [0.774, 5.756, 8.907], [5.856, 4.585, 7.247], [4.801, 9.974, 8.639], [2.965, 1.841, 5.206], [3.548, 9.377, 1.45], [9.036, 2.471, 5.06], [8.393, 3.023, 10.373], [4.44, 3.762, 1.939], [5.433, 5.413, 10.03], [9.781, 10.488, 6.916], [6.399, 9.912, 2.834], [4.99, 0.191, 5.563], [6.601, 8.076, 8.77], [5.984, 3.033, 4.72], [8.929, 4.555, 7.617], [8.484, 6.298, 9.999], [6.194, 0.218, 0.219], [9.381, 0.392, 10.104]], "O": [[7.858, 8.816, 2.625], [7.029, 0.613, 1.922], [7.511, 2.128, 4.105], [4.71, 0.844, 10.056], [5.017, 8.201, 8.01], [0.497, 10.389, 10.22], [2.059, 2.257, 3.821], [4.607, 5.693, 6.498], [2.641, 0.2, 1.066], [6.267, 3.052, 6.451], [6.665, 4.653, 4.278], [1.433, 7.172, 9.651], [8.989, 10.655, 8.457], [1.387, 5.0, 5.335], [9.43, 5.708, 4.137], [9.375, 9.206, 5.847], [9.947, 2.127, 10.064], [0.638, 1.839, 1.604], [2.601, 2.941, 6.502], [5.517, 0.205, 7.238], [3.195, 3.13, 0.889], [0.362, 3.685, 7.671], [3.159, 0.055, 5.619], [10.444, 7.884, 2.148], [2.001, 1.732, 9.355], [1.046, 4.382, 10.091], [8.223, 3.325, 8.619], [3.942, 6.272, 9.407], [5.428, 4.971, 1.089], [2.697, 5.996, 1.015], [5.237, 9.789, 1.551], [7.424, 5.428, 7.029], [1.145, 7.468, 4.309], [9.673, 5.78, 8.755], [6.739, 6.576, 9.702], [7.515, 6.173, 2.422], [5.459, 7.186, 3.535], [5.519, 4.147, 8.895], [4.694, 1.823, 4.841], [3.498, 8.433, 0.029], [0.913, 4.252, 2.319], [2.702, 8.365, 2.648], [9.006, 3.97, 5.923], [7.532, 1.312, 10.194], [10.067, 2.782, 3.723], [9.378, 10.226, 1.085], [9.041, 1.26, 6.253], [5.67, 2.705, 2.572], [8.791, 7.769, 0.211], [0.776, 10.038, 2.941], [0.873, 10.336, 7.264], [9.932, 6.719, 6.453], [8.02, 8.059, 7.809], [2.108, 5.481, 7.721], [2.907, 7.88, 6.417], [7.711, 7.25, 5.231], [5.933, 9.943, 4.455], [8.188, 2.909, 1.59], [4.205, 4.811, 3.322], [8.631, 4.777, 0.171], [3.046, 9.966, 8.358], [6.32, 9.599, 9.641]], "Si": [[7.176, 2.099, 2.494], [1.091, 8.47, 3.029], [9.139, 8.663, 1.479], [2.844, 7.014, 10.42], [8.745, 7.848, 6.407], [0.812, 2.697, 2.94], [1.68, 4.226, 6.741]], "Y": [[3.488, 6.609, 4.511], [7.292, 1.505, 7.848], [9.261, 4.781, 2.247]]}}, "run_times": ["melt and quench on the learned potential PET-MAD-S 1.6 (with VASP's single points, to correct its pressure), 6 runs (101 atoms): 3,451 to 6,630 s each on 4 vCPUs (AMD EPYC, Intel Xeon).", "r²SCAN+rVV10 relaxation in VASP, 6 runs (101 atoms): 196 to 473 s each on 16 vCPUs (AMD EPYC, Intel Xeon).", "r²SCAN response to a field in VASP, 4 runs (101 atoms): 560 to 1,079 s each on 16 vCPUs (AMD EPYC, Intel Xeon).", "r²SCAN+rVV10 force constants in VASP, 4 runs (101 atoms): 417 to 732 s each on 16 vCPUs (AMD EPYC).", "r²SCAN+rVV10 elastic constants in VASP, 6 runs (101 atoms): 600 to 957 s each on 16 vCPUs (AMD EPYC, Intel Xeon).", "HSE06 levels in VASP, 4 runs (101 atoms): 144 to 192 s each on 16 vCPUs (AMD EPYC).", "r²SCAN optical spectrum in VASP, 4 runs (101 atoms): 335 to 661 s each on 16 vCPUs (AMD EPYC, Intel Xeon)."]}